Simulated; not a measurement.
{"formula": "(C4H8O2S2)(C4H6O4)", "space_group": "P-1", "property": "relaxed structure and formation energy", "method": {"name": "r²SCAN+rVV10", "program": "dft", "known_error": "On molecular and organic crystals with hydrogen in our tests, none with a Hubbard U, it put 14 formation energies 0.1 eV per atom below their measured enthalpies, and made volumes 5% too small, on average. Its competing phases and elements may have used any of our builds. Put on one zero, their energies agreed within 0.13 meV per atom in nine of ten, but about one magnetic run in fifty ended in another state."}, "notes": ["The hull is built from a list of measured and predicted phases of these elements, in the same method. Most of those were relaxed by a learned potential and then loosely by DFT, which in a few left the potential's cell as it was.", "The formation energy leaves out zero-point energy, which matters with so much hydrogen.", "The cohesive energy is relative to free atoms, and not to free molecules.", "An organic compound can lie far above the hull and still keep, since its bonds change only over high barriers.", "A label such as C1 counts that element's sites, in the structure's order.", "The formation energy is relative to graphite, H₂ molecules, O₂ molecules and orthorhombic S₈.", "Another structure of this formula may hold other molecules, as an isomer does, and then isn't a form of the same compound.", "In a crystal of molecules, the gap in r²SCAN+rVV10 was typically 35 to 45% narrower than by G₀W₀ in our tests."], "values": {"formation_energy_eV_per_atom": -0.492, "energy_above_hull_meV_per_atom": 170, "cohesive_energy_eV_per_atom": 4.41, "band_gap_eV": 4.87, "gap_is_direct": false, "least_direct_gap_eV": 4.93, "density_g_per_cm3": 1.7, "volume_Å3_per_atom": 8.79, "magnetic_order": "none", "dimensions_of_bonding": 0, "is_polar": false, "nearest_neighbours_Å": {"H–O": 1.01, "C–H": 1.09, "C–O": 1.22, "O–S": 1.52}, "neighbours": {"C1": "2 H at 1.09 and 1.10 Å (108° apart) and 2 C at 1.50 and 1.52 Å (C–C–C 113°)", "C2": "2 O at 1.22 and 1.32 Å (123° apart) and 1 C at 1.50 Å", "C3 and C4": "2 H at 1.09 Å (109° apart), 1 C at 1.51 Å and 1 S at 1.80 to 1.81 Å (C–C–S 113°)", "H1, H2, H3, H4, H5 and H6": "1 C at 1.09 to 1.10 Å", "H7": "1 O at 1.01 Å, facing 1 O at 1.59 Å (O–H···O 176°)", "O1": "1 C at 1.22 Å", "O2": "1 H at 1.01 Å and 1 C at 1.32 Å", "O3": "1 S at 1.52 Å", "S": "1 O at 1.52 Å and 2 C at 1.80 and 1.81 Å"}, "lowest_mixture_of_other_formulas": [{"formula": "H2O", "space_group": "R-3", "share_of_atoms": 0.6, "formation_energy_eV_per_atom": -1.067, "structure_is_from": "the Materials Project"}, {"formula": "C", "share_of_atoms": 0.25}, {"formula": "CH4", "space_group": "I-43m", "share_of_atoms": 0.083, "formation_energy_eV_per_atom": -0.258, "structure_is_from": "the Materials Project"}, {"formula": "S", "share_of_atoms": 0.067}], "energy_above_that_mixture_meV_per_atom": 170}, "measured": ["The calculation began from the structure of COD 4505803 (Crystal Growth & Design, 2002, doi:10.1021/cg025523s).", "Measured: volume 9.25 Å³/atom (120 K, diffraction)."], "structure": {"cell": {"a": 6.04, "b": 6.573, "c": 7.646, "alpha": 91.06, "beta": 80.07, "gamma": 62.57}, "sites": [["C", "2i", 0.0346, 0.0866, 0.4554], ["C", "2i", 0.1518, 0.1837, 0.5683], ["C", "2i", 0.3428, 0.7523, 0.9585], ["C", "2i", 0.3782, 0.3379, 0.0385], ["H", "2i", 0.1374, 0.7654, 0.569], ["H", "2i", 0.1654, 1.0109, 0.3271], ["H", "2i", 0.2185, 0.8188, 0.0905], ["H", "2i", 0.2552, 0.4283, 0.167], ["H", "2i", 0.2826, 0.8868, 0.8689], ["H", "2i", 0.3387, 0.1984, 0.0018], ["H", "2i", 0.3572, 0.3346, 0.5594], ["O", "2i", 0.1218, 0.1872, 0.731], ["O", "2i", 0.2869, 0.2705, 0.4745], ["O", "2i", 0.4672, 0.4227, 0.7007], ["S", "2i", 0.2715, 0.5359, 0.8736]], "relaxed_in": "r²SCAN+rVV10", "before_relaxation": {"source": "a measured one from the Crystallography Open Database", "space_group": "P-1", "cell": {"a": 6.221, "b": 6.566, "c": 7.685, "alpha": 89.78, "beta": 79.36, "gamma": 64.55}, "sites": [["C", "2i", 0.0668, 0.0614, 0.452], ["C", "2i", 0.1527, 0.1789, 0.5715], ["C", "2i", 0.3607, 0.7513, 0.9604], ["C", "2i", 0.3685, 0.3449, 0.0445], ["H", "2i", 0.032, 0.834, 0.609], ["H", "2i", 0.212, 0.961, 0.371], ["H", "2i", 0.27, 0.805, 0.069], ["H", "2i", 0.275, 0.42, 0.154], ["H", "2i", 0.31, 0.868, 0.879], ["H", "2i", 0.327, 0.226, 0.012], ["H", "2i", 0.333, 0.322, 0.543], ["O", "2i", 0.1072, 0.1882, 0.7327], ["O", "2i", 0.2863, 0.2708, 0.4801], ["O", "2i", 0.4462, 0.4393, 0.7082], ["S", "2i", 0.2702, 0.5472, 0.8829]]}}, "notes_on_the_results": {"notes": ["DFT reaches this structure both by itself and after a learned potential has taken the relaxation's first steps. No distortion of lower symmetry was looked for, except any that an order of spins or orbitals brings, so the crystal may be unstable against one.", "The strongest bonds, judged by their lengths, form separate C₄H₈O₂S₂ and C₄H₆O₄ groups, and the shortest contact between those is H–O at 1.59 Å. Between atoms other than H it is O–O at 2.60 Å.", "Another structure of this formula, a measured one (COD 4505803) in space group P-1 too, is level with the crystal, and has nearly the same volume.", "No moments survive from a start with parallel spins.", "The band gap is indirect, from a point near k = (0.18, 0, −0.18) to a point near k = (0.37, 0.37, 0.41). The least direct gap lies at a point near k = (0.25, 0.27, 0.35). Here k is in the reciprocal axes of the conventional cell."]}, "run_times": {"relaxation_and_ground_state": ["The learned potential PET-MAD, first guess at the structure, which DFT may not use (30 atoms): 20 s on 4 vCPUs (Intel Xeon).", "r²SCAN+rVV10 single point, 2 runs (30 atoms, 48 k-points, spin-polarised): 9 s each on 16 vCPUs (AMD EPYC).", "r²SCAN+rVV10 relaxation, 5 runs (30 atoms): from 8 s (24 k-points, 5 steps) to 26 s (48 k-points, 16 steps) on 16 vCPUs, summing to 61 s.", "r²SCAN+rVV10 single point with band energies, 3 runs (30 atoms, 48 k-points): from 6 s (bands at 45 k-points) to 11 s (bands at 181 k-points) on 16 vCPUs, summing to 25 s.", "Together these used 29 vCPU-minutes."]}}